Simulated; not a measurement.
{"formula": "Fe3Al", "space_group": "R-3m", "property": "relaxed structure and formation energy", "method": {"name": "r²SCAN", "program": "dft", "known_error": "On magnetic metals in our tests, it missed measured formation enthalpies by 0.08 eV per atom and volumes by 2% on average. Its competing phases and elements may have used any of our builds. Put on one zero, their energies agreed within 0.13 meV per atom in nine of ten, but about one magnetic run in fifty ended in another state."}, "notes": ["A learned potential took the relaxation's first steps, and DFT finished it. No distortion of lower symmetry was looked for, except any that an order of spins or orbitals brings, so the crystal may be unstable against one.", "The hull is built from a list of measured and predicted phases of these elements, in the same method. Most of those were relaxed by a learned potential and then loosely by DFT, which in a few left the potential's cell as it was.", "In our tests the cohesive energies of 22 transition metals missed by 0.4 eV per atom on average, and a compound carries its elements' errors in proportion.", "The states at the Fermi level are averaged over about 0.1 eV.", "The formation energy is relative to ferromagnetic bcc Fe and fcc Al.", "r²SCAN puts the magnetic metals Cr, Fe and Co too low in energy beside many of their compounds, so one that has been made can seem unstable, most of all where that element is among its competing phases. In our tests, the formation energies of CoSb, Co₂P, Zr₂Co, HfCo₂, FeGe, FeSi and Cr₃Si lay about 0.1 to 0.2 eV per atom above measured ones, but those of Pt's alloys with Cr or Fe (CrPt₃, FePt, FePt₃ and Fe₃Pt) lay about as far below.", "r²SCAN can give a metal moments that are too large, or that the real one lacks, and can choose the wrong order."], "caution": "Some of these results are doubtful; see the notes after them.", "structure": {"cell": {"a": 8.214, "c": 2.521}, "sites": [["Fe", "9d", 0.5, 0, 0.5], ["Al", "3b", 0, 0, 0.5]], "relaxed_in": "r²SCAN", "before_relaxation": {"source": "a calculated one from the Alexandria database", "space_group": "R-3m", "cell": {"a": 8.135, "c": 2.518}, "sites": [["Fe", "9d", 0.5, 0, 0.5], ["Al", "3b", 0, 0, 0.5]]}}, "values": {"formation_energy_eV_per_atom": -0.131, "energy_above_hull_meV_per_atom": 56, "cohesive_energy_eV_per_atom": 4.53, "band_gap_eV": 0.0, "states_at_fermi_level_per_eV_per_atom": 0.45, "unenhanced_sommerfeld_coefficient_mJ_per_K2_per_mol_of_atoms": 1.07, "density_g_per_cm3": 6.58, "volume_Å3_per_atom": 12.28, "magnetic_order": "ferromagnetic", "kind_of_order_is_decided_in_this_method": true, "net_moment_μB_per_formula_unit": 7.64, "dimensions_of_bonding": 3, "is_polar": false, "nearest_neighbours_Å": {"Fe–Al": 2.52, "Fe–Fe": 2.52}, "neighbours": {"Fe": "10 Fe (6 at 2.52 and 4 at 2.91 Å) and 4 Al (2 at 2.52 and 2 at 2.91 Å)", "Al": "12 Fe (6 at 2.52 and 6 at 2.91 Å) and 2 Al at 2.52 Å"}, "lowest_mixture_of_other_formulas": [{"formula": "Fe2Al", "space_group": "P-3m1", "share_of_atoms": 0.5, "formation_energy_eV_per_atom": -0.227, "structure_is_from": "Alexandria"}, {"formula": "Fe5Al", "space_group": "C2/m", "share_of_atoms": 0.5, "formation_energy_eV_per_atom": -0.138, "structure_is_by_analogy": true}], "energy_above_that_mixture_meV_per_atom": 51}, "measured": ["Measured on Fe3Al (Fm-3m): band gap 0 eV (metallic, no gap).", "Measured on Fe3Al (Fm-3m): density 6.7 g/cm³.", "Measured on Fe3Al (DO3, Fm-3m): density 6720 kg/m³ (nominal Fe3Al, alloy listed with about 2.5 wt% Cr and 1 wt% Nb).", "Measured on Fe3Al (DO3, Fm-3m): density 6.72 g/cm³ (listed for Cr-containing Fe3Al (about 5% Cr, minor Mo, Nb, Zr, B)).", "Measured on Fe3Al (Fm-3m): formation enthalpy -78 kJ/mol (assessed experimental data).", "Measured on Fe3Al (Fm-3m): formation enthalpy -78 kJ/mol, or -0.202 eV/atom (assessed experimental data).", "Measured on Fe3Al (Fm-3m): saturation moment per atom 1.3 μB."], "notes_on_the_results": {"notes": ["The crystal lies 56 meV per atom above another structure of this formula, one from our own calculations in space group R-3m too but with its atoms arranged differently. That structure has a formation energy of −0.188 eV per atom and 12.2 Å³ per atom, and is listed with 8 atoms in its primitive cell. On its own mesh of k-points, that structure's gap is zero in r²SCAN.", "Another structure of this formula, one from the Materials Project in space group Fm-3m, lies 10 meV per atom below the crystal."]}, "run_times": {"relaxation_and_ground_state": ["The learned potential PET-OMat, first guess at the structure, which DFT may not use (4 atoms): 7 s on 4 vCPUs (AMD EPYC).", "r²SCAN single point, 4 runs (4 atoms): from 10 s (189 k-points, spin-polarised) to 19 s (1,024 k-points, spin-polarised, light settings) on 4 vCPUs, summing to 51 s.", "r²SCAN single point, 8 runs (spin-polarised): from 10 s (8 atoms, 8×8×8 k-mesh, light settings) to 22 s (16 atoms, 486 k-points) on 16 vCPUs (Intel Xeon), summing to 2.0 min.", "r²SCAN relaxation (4 atoms, 1,024 k-points, spin-polarised, 6 steps): 13 s on 4 vCPUs (AMD EPYC).", "r²SCAN relaxation, 5 runs (spin-polarised): from 16 s (8 atoms, 360 k-points, 6 steps) to 51 s (16 atoms, 240 k-points, 9 steps) on 16 vCPUs (Intel Xeon), summing to 2.7 min.", "r²SCAN single point (8 atoms, 8×8×8 k-mesh, spin-polarised, light settings): 10 s on 4 vCPUs (AMD EPYC).", "r²SCAN single point with band energies (4 atoms, 4,394 k-points, bands at 476 k-points, spin-polarised): 17 s on 16 vCPUs (Intel Xeon).", "Together these used 86 vCPU-minutes."]}}